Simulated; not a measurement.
{"formula": "TlInTe2", "space_group": "I4/mcm", "property": "sound speeds, the Debye temperature, and rough estimates of the thermal conductivity", "method": {"name": "Christoffel's equation for sound, starting from the crystal as relaxed in optB88-vdW", "program": "VASP 6.6.1", "run_in": "optB88-vdW", "by_quantity": ["Debye temperature, longitudinal speed of sound, transverse speed of sound: optB88-vdW, from the elastic constants"], "in_general": "The elastic constants, from strained cells in the ground state's own method, give the speeds and the Debye temperature. Cahill's model gives the conductivity of a glass, and Slack's formula a rough one for the crystal, with no scattering calculated and the anharmonicity guessed from Poisson's ratio. In our test on 51 measured crystals, with r²SCAN's elastic constants, Slack's was typically off by a factor of 2.6, either way. The ground state's own program gives the stresses. Our own scripts fit the elastic constants to them, and apply the published formulas."}, "values": {"longitudinal_sound_speed_of_a_polycrystal_in_km/s": 2.43, "shear_sound_speed_of_a_polycrystal_in_km/s": 1.37, "Debye_mean_of_the_sound_speeds_in_km/s": 1.52, "highest_sound_speed_in_any_direction_in_km/s": 2.81, "lowest_sound_speed_in_any_direction_in_km/s": 1.15, "acoustic_impedance_of_a_polycrystal_in_MRayl": 17.2, "Debye_temperature_from_the_elastic_constants_in_K": 140, "least_lattice_thermal_conductivity_at_300_K_by_Cahill's_model_in_W/(m_K)": 0.27, "lattice_thermal_conductivity_at_300_K_by_Slack's_formula_in_W/(m_K)": 1.3}, "structure": {"cell": {"a": 8.608, "c": 7.3}, "sites": [["Tl", "4a", 0, 0, 0.25], ["In", "4b", 0, 0.5, 0.25], ["Te", "8h", 0.1816, 0.6816, 0]], "relaxed_in": "optB88-vdW", "starting_structure": "a measured one from the Crystallography Open Database"}, "notes_on_the_results": {"notes": ["Sound, from the elastic constants by VASP's optB88-vdW: in a polycrystal 2.43 km/s lengthwise and 1.37 in shear, from a bulk modulus of 24.0 GPa, a shear modulus of 13.3 GPa and a density of 7.05 g/cm³. Its acoustic impedance is 17.2 MRayl.", "The three waves' speeds in km/s are 2.25, 1.41 and 1.37 along a; 2.81, 1.41 and 1.41 along c. Over all directions they range from 1.15 to 2.81.", "Debye temperature: 140 K, from a mean speed of 1.52 km/s, which is over the single crystal's directions and weights the slowest waves most.", "Cahill's model gives 0.27 W/(m K) at 300 K for the conductivity that its lattice would have as a glass, which is roughly the least that it could have.", "Slack's formula gives 1.3 W/(m K) at 300 K, for 8 atoms in the primitive cell and a Grüneisen parameter of 1.58, which is only guessed from Poisson's ratio, 0.27. No scattering of phonons was calculated."]}, "run_times": {"this_calculation": ["The learned potential PET-OMat, finite-difference Hessian to precondition DFT's relaxation, 4 runs (8 atoms): 9 to 10 s each on 4 vCPUs (AMD EPYC), summing to 39 s.", "VASP, optB88-vdW relaxation in a fixed cell for the elastic constants, 4 runs (8 atoms, 10×10×10 k-mesh, 3 steps): 11 to 28 min each on 16 vCPUs (AMD EPYC), summing to 79 min.", "Together these used 21 vCPU-hours."]}}